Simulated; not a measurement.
{"formula": "V7Ge", "space_group": "Pm-3", "property": "phonon-limited electrical resistivity", "method": {"name": "Harmonic phonons and their coupling to the electrons by linear response in r²SCAN, without spin–orbit coupling, and then the Boltzmann equation, whose result our own script scales to the converged plasma energy", "program": "dft", "known_error": "In our tests it gave 0.35 to 1.6 times the measured resistivities of 37 compounds, and typically 0.85 times."}, "notes": ["The mesh of phonons stands for a supercell 14 Å wide. The electrons' smearing of 0.4 eV, with which the phonons were calculated, can hide a weak charge-density wave. For the sums over the Fermi surface, the phonons and their coupling were interpolated onto a much denser mesh.", "Spin fluctuations are left out, and if they are strong here they would add to the resistivity.", "In our tests on 20 superconductors, λ in r²SCAN was typically 1.5 times the value inferred from experiment."], "caution": "Some of these results are doubtful; see the notes after them.", "values": {"resistivity_300K_microohm_cm": 91, "resistivity_rise_300K_percent_per_K": 0.39, "resistivity_77K_microohm_cm": 9.3, "resistivity_of_8nm_wire_along_best_of_three_axes_300K_microohm_cm": 110, "current_weighted_mean_free_path_300K_nm": 1.7, "drude_lifetime_300K_fs": 6.8, "electronic_thermal_conductivity_by_wiedemann_franz_300K_W_per_m_K": 8.0, "plasma_energy_eV": 2.8, "root_mean_square_fermi_speed_1e6_m_per_s": 0.2, "states_of_both_spins_at_fermi_level_per_eV_per_atom": 1.05, "electron_phonon_coupling_lambda": 0.68, "transport_electron_phonon_coupling": 0.69, "phonon_energy_below_which_half_of_the_transport_coupling_lies_meV": 26, "phonon_energy_below_which_half_of_the_resistivity_at_77K_lies_meV": 21}, "structure": {"cell": {"a": 4.74}, "sites": [["V", "1a", 0, 0, 0], ["V", "6f", 0.2441, 0, 0.5], ["Ge", "1b", 0.5, 0.5, 0.5]], "relaxed_in": "r²SCAN", "starting_structure": "a calculated one, made by putting other elements into a structure from the Materials Project or the Crystallography Open Database and relaxing it with the learned potential PET-OMat"}, "ground_state": {"method": "r²SCAN", "program": "dft", "energy_above_hull_meV_per_atom": 0, "magnetic_order": "none"}, "notes_on_the_results": {"notes": ["The density of states is averaged over much less than 0.1 eV, and a mean over that range differs from it.", "In μΩ cm, the resistivity is 1207 times the transport coupling, λ_tr, over the square of the plasma energy in eV, times 0.92 for how fully 300 K excites the phonons, and times 0.94 for the rest: the current favours the states that scatter least, and the bands change within kT of the Fermi level. The rise with temperature and the value at 77 K are by Ziman's formula, which at 77 K lay 10 to 80% above the full Boltzmann equation in our tests.", "The mean free path is so short that a real crystal's resistivity would begin to saturate, below the value given. The wire is a square one along an edge of the cubic cell, whose walls scatter every electron diffusely. Wires in other directions may differ: in our two tests on cubic metals, they gave up to 7% more in NiAl, and about twice as much in ReO₃.", "The mean free path isn't scaled to the converged plasma energy, and its convergence with the mesh for the Fermi surface wasn't checked. With an eighth of the points on the mesh for the Fermi surface, the resistivity comes out within 1%, and the wire's differs by under 1%. The full mesh's density of states is within 3% of the converged one. The phonons' own mesh wasn't refined. The phonons were calculated directly at none of the wavevectors that would double the primitive cell, so an instability there could be missed."]}, "run_times": {"this_property": ["r²SCAN single point, 2 runs (8 atoms): 6 s (5×5×5 k-mesh) and 9 s (864 k-points) on 4 vCPUs (AMD EPYC).", "r²SCAN relaxation (8 atoms, 432 k-points, 2 steps): 7 s on 4 vCPUs (AMD EPYC).", "r²SCAN DFPT electron–phonon coupling with its ground state, Boltzmann resistivity and Eliashberg equations (8 atoms, 6×6×6 k-mesh, 3×3×3 q-mesh, 18×18×18 fine k- and q-mesh): 6.5 min on 60 vCPUs (Intel Xeon).", "Together these used 6.6 vCPU-hours."]}}